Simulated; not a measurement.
{"formula": "Zr2P3S", "space_group": "P4mm", "property": "orbital make-up of the electronic states", "method": {"name": "r²SCAN, with Löwdin's projections of the states", "program": "our DFT code", "known_error": "In our tests on 61 crystals, our DFT code and VASP agreed within 0.05 eV on a centre and 1 point on a share nine times in ten, but another choice of orbitals often changes a share by 10 to 60% of itself, and typically moves a centre by 0.1 eV, or by 0.3 for an early metal's d and 0.7 for a metal's p."}, "notes": ["Our DFT code projects the states on free atoms' orbitals, made orthogonal by Löwdin's method, and our own script averages over energy, so counts and shares are approximate.", "A shell's centre is the mean energy of the middle 80% of its filled states, over all its element's atoms, and its marks are the means around their 10% and 90% points. Its count includes its share of the bonds, so a formally empty shell has one too.", "Energies are from the Fermi level, and states are counted down to −17 eV. A shell may have gaps between its marks, so its centre is a mean and needn't be a level. Weight in a distant band can pull a mark far out, and the centre too.", "Densities of states are of both spins, and are converged to about 5%, except beside narrow peaks and in dips. Those at the Fermi level are averaged over about 0.1 eV, so beside a steep edge they take in its tail.", "The rest of the states lies in shells that aren't named, such as most elements' outer s, or in no orbital, as between the atoms. Most metals' empty p shells aren't projected on, so their neighbours' counts and shares take in part of that weight."], "structure": {"cell": {"a": 3.603, "c": 7.849}, "sites": [["Zr", "1a", 0, 0, 0], ["Zr", "1b", 0.5, 0.5, 0.4688], ["P", "1a", 0, 0, 0.3558], ["P", "2c", 0.5, 0, 0.7363], ["S", "1b", 0.5, 0.5, 0.1105]], "relaxed_in": "r²SCAN", "starting_structure": "a calculated one from the Materials Project"}, "values": {"filled_shells": {"Zr 4d": {"electrons_per_atom": 3.0, "centre_eV": null, "lower_mark_eV": null, "upper_mark_eV": -1.4}, "P 3p": {"electrons_per_atom": 3.5, "centre_eV": -4.01, "lower_mark_eV": null, "upper_mark_eV": -1.4}, "S 3p": {"electrons_per_atom": 4.6, "centre_eV": -4.68, "lower_mark_eV": -6.3, "upper_mark_eV": -2.4}}, "states_at_the_fermi_level_per_eV_per_atom": 0.18, "mean_states_per_eV_per_atom_in_ranges_from_the_fermi_level": {"−1.5 to 0 eV": 0.24, "−0.3 to 0 eV": 0.17, "0 to 0.3 eV": 0.19, "0 to 1.5 eV": 0.43}, "shares_at_the_fermi_level_percent": {"Zr 4d": 46, "P 3p": 34, "S 3p": 5, "the rest": 15}, "states_at_the_fermi_level_per_eV_per_atom_of_its_element": {"Zr 4d": 0.25, "P 3p": 0.12, "S 3p": 0.057}}, "ground_state": {"method": "r²SCAN", "program": "our DFT code", "energy_above_hull_meV_per_atom": 37, "magnetic_order": "none"}, "notes_on_the_results": {"notes": ["Part of Zr 4d lies far down, among the s bands, which pull its lower mark down to −10.0 eV, and can pull its centre too, which comes out at −4.03 eV, so neither is given as a value.", "Part of P 3p lies far down, among the s bands, which pull its lower mark down to −8.4 eV, so that isn't given as a value.", "Within 1.5 eV of the Fermi level the density of states, per eV and atom and averaged over about 0.1 eV, is highest (0.84) at the upper end of that range. Within 1.5 eV of the Fermi level it is lowest (0.14) at −0.45 eV."]}, "run_times": {"this_property": ["Our DFT code, r²SCAN single point with density of states (6 atoms, 500 k-points, 2,916-point k-mesh for the density of states): 40 s on 4 vCPUs (AMD EPYC)."]}}